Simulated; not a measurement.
{"formula": "Ti3Ir", "space_group": "Pm-3n", "property": "relaxed structure and ground state", "method": {"name": "LAK", "program": "VASP 6.6.1", "in_general": "The crystal is relaxed with density functional theory in VASP, a plane-wave PAW code, using LAK, a meta-GGA functional, with spin. DFT starts from a learned potential's guess (PET-MAD or PET-OMat) where that lies near the starting structure, and from the starting structure too where the guess goes far. A few collinear magnetic orders are tried wherever a moment survives, and the relaxation keeps the starting symmetry unless such an order lowers it. All this is at 0 K, for perfectly ordered crystals, without zero-point energy, spin–orbit coupling, a Hubbard U or long-range dispersion forces. VASP gives the energies, forces and stresses, and our own optimiser moves the atoms and the cell, with the stress corrected for the finite cutoff."}, "values": {"volume_Å3_per_atom": 16.17, "density_g_per_cm3": 8.62, "formation_energy_eV_per_atom": -0.619, "band_gap_eV": 0.0, "magnetic_order": "ferrimagnetic", "net_spin_moment_μB_per_formula_unit": 0.39, "largest_atomic_spin_moment_μB": 0.37}, "structure": {"cell": {"a": 5.058}, "sites": [["Ti", "6c", 0.25, 0, 0.5], ["Ir", "2a", 0, 0, 0]], "relaxed_in": "LAK", "starting_structure": "a measured one from the Crystallography Open Database", "before_relaxation": {"space_group": "Pm-3n", "cell": {"a": 5.009}, "sites": [["Ti", "6c", 0.25, 0, 0.5], ["Ir", "2a", 0, 0, 0]]}}, "measured": ["Measured at an unlisted temperature: a = 5.009 Å (Eremenko et al., Soviet Powder Metallurgy and Metal Ceramics 5, 487, 1966; COD 1537950). The relaxed volume is 3.0% larger."], "notes_on_the_results": {"notes": ["Relaxed Ti₃Ir: space group Pm-3n, 8 atoms in the primitive cell, 16.17 Å³ per atom, 8.62 g/cm³", "Neighbours: Ti has 10 Ti (2 at 2.53 and 8 at 3.10 Å) and 4 Ir at 2.83 Å. Ir has 12 Ti at 2.83 Å [icosahedron].", "Formation energy: −0.619 eV per atom, from ω-Ti (space group P6/mmm, ferrimagnetic in LAK, unlike the real metal; LAK puts this form 16 meV per atom lower than hcp Ti) and fcc Ir (space group Fm-3m).", "Magnetism: undecided, since the lowest states are too close to rank with confidence. One has a net moment of 1.3 μB per formula unit, and the results here are for another, which is ferrimagnetic, with a net moment of 0.39 μB per formula unit (μ₀M = 0.069 T). Spins are parallel out to 2.53 Å, and opposed in 2/3 of the Ti–Ti pairs at 3.10 Å. The moments within atomic spheres, whose radii are about 0.4 of each atom's shortest bond and so grow with it, are Ti 0.33 and −0.37 μB. DFT often gives a metal weak moments that the real one lacks, so these may not be real.", "This is the lowest state found from ten collinear starts. On the structure relaxed from parallel spins, rougher runs with fewer k-points give the states these energies in meV per Ti, by the share of Ti–Ti pairs that are opposed: this order (none at 2.53 Å and 2/3 at 3.10 Å), −2.7; parallel, 0; none at 2.53 Å and all at 3.10 Å (0.4 μB on only 2/3 of the Ti), +3.5; half at 2.53 Å and all at 3.10 Å (0.3 μB on only 2/3 of the Ti), +7.2. With the full k-points, and relaxed only where that promised a gain, this state lies 2.3 meV per Ti below parallel spins. This order promised next to none, so its structure is the one to which the parallel start relaxed. The list leaves out further states, from +9.5 up.", "Band gap (LAK): none, so it is a metal. The density of states at the Fermi level, averaged over about 0.1 eV, is 0.89 per eV per atom. Its spin polarisation is 2%, in favour of the minority spin."], "on_the_method": {"caveats": ["Its ground state is ferrimagnetic by opposed spins, unequal in size or number, on sites that are all alike in the starting structure."]}}, "run_times": {"this_calculation": ["VASP, LAK single point, 10 runs: from 85 s (8 atoms, 256 k-points, light settings) to 24 min (16 atoms, 128 k-points, spin-polarised, light settings) on 4 vCPUs, summing to 65 min.", "VASP, LAK single point, 4 runs (spin-polarised): from 4.0 min (8 atoms, 500 k-points) to 14 min (16 atoms, 180 k-points) on 16 vCPUs (AMD EPYC), summing to 37 min.", "The learned potential PET-OMat, finite-difference Hessian to precondition DFT's relaxation, 2 runs: 8 s (8 atoms) and 25 s (16 atoms) on 4 vCPUs (AMD EPYC).", "VASP, LAK relaxation, 2 runs (spin-polarised): 4.7 min (8 atoms, 256 k-points, 3 steps) and 21 min (16 atoms, 72 k-points, 5 steps) on 16 vCPUs.", "VASP, LAK single point with band energies (8 atoms, 500 k-points, bands at 100 k-points, spin-polarised): 7.0 min on 16 vCPUs (AMD EPYC).", "Together these used 23 vCPU-hours."]}}